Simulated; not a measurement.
{"formula": "EuIn2As2", "space_group": "P6_3/mmc", "property": "relaxed structure and ground state", "method": {"name": "revPBE", "program": "dft", "in_general": "The crystal is relaxed with density functional theory in a plane-wave PAW code, using revPBE, a GGA functional, with spin. DFT starts from a learned potential's guess (PET-MAD or PET-OMat) where that lies near the starting structure, and from the starting structure too where the guess goes far. A few collinear magnetic orders are tried wherever a moment survives, and the relaxation keeps the starting symmetry unless such an order lowers it. All this is at 0 K, for perfectly ordered crystals, without zero-point energy, spin–orbit coupling, a Hubbard U or long-range dispersion forces."}, "notes": ["Eu's 4f electrons are in the valence. Functionals often place such levels poorly, and we haven't tested revPBE on them."], "caution": "Some of these results are doubtful; see the notes after them.", "structure": {"cell": {"a": 4.32, "c": 18.177}, "sites": [["Eu", "2a", 0, 0, 0], ["In", "4f", "1/3", "2/3", 0.1711], ["As", "4f", "1/3", "2/3", 0.6044]], "relaxed_in": "revPBE", "starting_structure": "a measured one from the Crystallography Open Database", "before_relaxation": {"space_group": "P6_3/mmc", "cell": {"a": 4.207, "c": 17.889}, "sites": [["Eu", "2a", 0, 0, 0], ["In", "4f", "1/3", "2/3", 0.1727], ["As", "4f", "1/3", "2/3", 0.6075]]}}, "values": {"volume_Å3_per_atom": 29.37, "density_g_per_cm3": 6.01, "formation_energy_eV_per_atom": -0.595, "band_gap_eV": 0.0, "magnetic_order": "ferromagnetic", "net_spin_moment_μB_per_formula_unit": 6.98, "largest_atomic_spin_moment_μB": 6.82}, "measured": ["Measured at 90 K: a = 4.207 Å and c = 17.889 Å (Goforth et al., Inorganic Chemistry, 2008; COD 4306483). The relaxed volume is 7.1% larger. In the measured cell, the relaxed fractional coordinates put every atom within 0.06 Å of its measured place."], "notes_on_the_results": {"notes": ["Relaxed EuIn₂As₂: space group P6_3/mmc, 10 atoms in the primitive cell, 29.37 Å³ per atom, 6.01 g/cm³", "Neighbours: Eu has 6 As at 3.13 Å [EuAs₆ octahedron]. In has 3 As at 2.77 Å and 1 In at 2.87 Å [InAs₃, with angles of 102°]. As has 3 In at 2.77 Å and 3 Eu at 3.13 Å. The shortest Eu–In distance is 3.99 Å.", "Formation energy: −0.595 eV per atom, from bcc Eu (space group Im-3m, antiferromagnetic in revPBE), tetragonal In (space group I4/mmm) and grey As (space group R-3m).", "Magnetism: undecided, since the lowest states are too close to rank with confidence. One has opposed spins and no net moment, and the results here are for another, which is ferromagnetic, with a net moment of 6.98 μB per formula unit (μ₀M = 0.554 T). The moments within atomic spheres, whose radii are about 0.4 of each atom's shortest bond and so grow with it, are Eu 6.82 μB.", "This is the lowest state found from eight collinear starts. On the structure relaxed from parallel spins, rougher runs with fewer k-points give the states these energies in meV per Eu, by the share of Eu–Eu pairs that are opposed: parallel, 0; none at 4.32 Å and half at 9.09 Å, +1.9; none at 4.32 Å and all at 9.09 Å, +3.0; 2/3 at 4.32 Å and none at 9.09 Å, +10.1. With the full k-points, and relaxed only where that promised a gain, the best other state of short period lies 3.1 meV per Eu higher. An order that turns over less often, as with two layers up and two down, or unevenly, as with one spin in four, lies closer to parallel spins, at +2.0 meV per Eu with the full k-points, but isn't counted as the best other state. The list leaves out further states, from +10.3 up.", "Band gap (revPBE): none, as the valence and conduction bands overlap, by at least 0.44 eV. The density of states at the Fermi level, averaged over about 0.1 eV, is 0.12 per eV per atom. Its spin polarisation is 79%, in favour of the majority spin."]}, "run_times": {"this_calculation": ["revPBE single point, 6 runs (spin-polarised): from 41 s (10 atoms, 54 k-points) to 2.3 min (10 atoms, 576 k-points) on 4 vCPUs (Intel Xeon), summing to 7.2 min.", "revPBE single point, 7 runs (spin-polarised): from 9 s (20 atoms, 64 k-points, light settings) to 99 s (20 atoms, 288 k-points) on 16 vCPUs, summing to 4.5 min.", "revPBE relaxation (10 atoms, 243 k-points, spin-polarised, 6 steps): 9 s on 16 vCPUs (AMD EPYC).", "revPBE single point with band energies, 4 runs (10 atoms, 576 k-points, spin-polarised): from 30 s (bands at 28 k-points) to 57 s (bands at 245 k-points) on 16 vCPUs, summing to 2.8 min.", "Together these used 2.5 vCPU-hours."]}}